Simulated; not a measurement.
{"formula": "CaTaNb2O8", "space_group": "Cmmm", "property": "orbital make-up of the electronic states", "method": {"name": "r²SCAN, with Löwdin's projections of the states", "program": "our DFT code", "known_error": "In our tests on 61 crystals, our DFT code and VASP agreed within 0.05 eV on a centre and 1 point on a share nine times in ten, but another choice of orbitals often changes a share by 10 to 60% of itself, and typically moves a centre by 0.1 eV, or by 0.3 for an early metal's d and 0.7 for a metal's p."}, "notes": ["Our DFT code projects the states on free atoms' orbitals, made orthogonal by Löwdin's method, and our own script averages over energy, so counts and shares are approximate.", "A shell's centre is the mean energy of the middle 80% of its filled states, over all its element's atoms, and its marks are the means around their 10% and 90% points. Its count includes its share of the bonds, so a formally empty shell has one too.", "What a shell has below the lowest energy that is counted, as in the 2s bands of N, O and F, is left out, so its count can be short.", "Energies are from the Fermi level, and states are counted down to −12 eV. A shell may have gaps between its marks, so its centre is a mean and needn't be a level. Weight in a distant band can pull a mark far out, and the centre too.", "Densities of states are of both spins, and are converged to about 5%, except beside narrow peaks and in dips. Those at the Fermi level are averaged over about 0.1 eV, so beside a steep edge they take in its tail.", "The rest of the states lies in shells that aren't named, such as most elements' outer s, or in no orbital, as between the atoms. Most metals' empty p shells aren't projected on, so their neighbours' counts and shares take in part of that weight.", "The empty d shell of Ca is projected on for the shares, and not for the counts.", "The d shell of Ca is wide enough to take in part of the neighbours' states, so its weight at the Fermi level can be too high.", "These states are calculated without spin–orbit coupling, which would split Ta 5d.", "The remaining notes are on the crystal's structure and ground state.", "Without a U, r²SCAN can turn an insulating oxide or halide with moments into a metal.", "r²SCAN can give a metal moments that are too large, or that the real one lacks, and can choose the wrong order."], "caution": "The crystal's structure or ground state is in some doubt; see the notes after the results.", "values": {"filled_shells": {"Ta 5d": {"electrons_per_atom": 2.3, "centre_eV": -6.8, "lower_mark_eV": -8.1, "upper_mark_eV": -4.7}, "Nb 4d": {"electrons_per_atom": 2.6, "centre_eV": -5.89, "lower_mark_eV": -7.9, "upper_mark_eV": -1.0}, "O 2p": {"electrons_per_atom": 4.9, "centre_eV": -5.3, "lower_mark_eV": -7.5, "upper_mark_eV": -3.6}}, "states_at_the_fermi_level_per_eV_per_atom": 0.03, "mean_states_per_eV_per_atom_in_ranges_from_the_fermi_level": {"−1.5 to 0 eV": 0.056, "−0.3 to 0 eV": 0.096, "0 to 0.3 eV": 0.1, "0 to 1.5 eV": 0.43}, "shares_at_the_fermi_level_percent": {"Nb 4d": 68, "O 2p": 14, "Ta 5d": 13, "Ca 3d": 1, "the rest": 4}, "states_at_the_fermi_level_per_eV_per_atom_of_its_element": {"Ca 3d": 0.002, "Ta 5d": 0.048, "Nb 4d": 0.12, "O 2p": 0.006}}, "structure": {"cell": {"a": 6.715, "b": 6.934, "c": 6.393}, "sites": [["Ca", "2a", 0, 0, 0], ["Ta", "2d", 0, 0, 0.5], ["Nb", "4l", 0, 0.5, 0.2523], ["O", "4i", 0, 0.3267, 0], ["O", "4j", 0, 0.2904, 0.5], ["O", "8o", 0.2082, 0, 0.2829]], "relaxed_in": "r²SCAN", "starting_structure": "a calculated one from the Alexandria database"}, "ground_state": {"method": "r²SCAN", "program": "our DFT code", "energy_above_hull_meV_per_atom": 83, "magnetic_order": "ferromagnetic", "kind_of_order_is_decided_in_this_method": false}, "notes_on_the_results": {"notes": ["Within 1.5 eV of the Fermi level the density of states, per eV and atom and averaged over about 0.1 eV, is highest (0.63) at +0.65 eV. Unaveraged, it is under 0.002, as in a gap or a very light band, from about −2.82 to −0.78 eV.", "The remaining notes are on the crystal's structure and ground state.", "The magnetic order is undecided, since the lowest states are too close to rank with confidence."]}, "run_times": {"this_property": ["Our DFT code, r²SCAN single point with density of states, 2 runs (12 atoms, 180 k-points, 2,156-point k-mesh for the density of states, spin-polarised): 26 to 32 s each on 16 vCPUs (AMD EPYC).", "Of these, the runs added for the analysis of the shells (methods run: r²SCAN) used 8.5 vCPU-minutes.", "Of these, the runs added for the analysis of the Fermi level (methods run: r²SCAN) used 6.9 vCPU-minutes.", "A calculation may also rest on runs that weren't added for it."]}}